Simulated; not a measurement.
{"formula": "LiMn2O2(PO4)2", "space_group": "P1", "property": "magnetic ground state among collinear orders", "method": {"name": "r²SCAN+U (U = 1.7 eV on Mn)", "program": "dft", "known_error": "On oxides and halides with a U in our tests, it told rightly whether a magnet has a net moment or is an antiferromagnet in 158 of 184, missed measured ordered moments by 0.3 μB on average, and gave an order to 10 of 11 that really have none. Its competing phases and elements may have used any of our builds. Put on one zero, their energies agreed within 0.13 meV per atom in nine of ten, but about one magnetic run in fifty ended in another state."}, "notes": ["The moments are spins alone, and a site's is that within a sphere whose radius is about 0.4 of its atom's shortest bond.", "A label such as Mn1 counts that element's sites, in the structure's order.", "In our tests on oxides, the gap in r²SCAN with a U missed measured ones by 0.5 eV on average, and was about as often too wide as too narrow."], "caution": "Some of these results are doubtful; see the notes after them.", "values": {"magnetic_order": "ferrimagnetic", "kind_of_order_is_decided_in_this_method": true, "net_moment_μB_per_formula_unit": 5.0, "magnetisation_T": 0.37, "site_moments_μB": {"Mn1": 2.48, "Mn2": 2.53, "O6": -0.7}, "list_of_orders": [{"order": "parallel spins on Mn1 and Mn2 with O6 opposed", "energy_meV_per_magnetic_atom": 0}, {"order": "spins opposed in none of the Mn1–Mn2 pairs at 3.38 Å, none of the Mn1–Mn1 pairs at 5.07 Å, half at 5.16 Å and none of the Mn1–Mn2 pairs at 5.17 Å", "energy_meV_per_magnetic_atom": 3.4}, {"order": "spins opposed in none of the Mn1–Mn2 pairs at 3.38 Å, all of the Mn1–Mn1 pairs at 5.07 Å, all at 5.16 Å and all of the Mn1–Mn2 pairs at 5.17 Å", "energy_meV_per_magnetic_atom": 3.8}, {"order": "spins opposed in all of the Mn1–Mn2 pairs at 3.38 Å, all of the Mn1–Mn1 pairs at 5.07 Å, all at 5.16 Å and none of the Mn1–Mn2 pairs at 5.17 Å", "energy_meV_per_magnetic_atom": 8.6}]}, "structure": {"cell": {"a": 5.07, "b": 5.157, "c": 6.896, "alpha": 106.83, "beta": 107.92, "gamma": 98.84}, "sites": [["Li", "1a", 0, 0, 0], ["Mn", "1a", 0.7361, 0.3673, 0.7988], ["Mn", "1a", 0.7399, 0.3724, 0.2909], ["P", "1a", 0.0603, 0.0167, 0.5546], ["P", "1a", 0.4159, 0.7201, 0.0349], ["O", "1a", 0.0379, 0.7046, 0.4502], ["O", "1a", 0.1033, 0.6087, 0.8695], ["O", "1a", 0.367, 0.1499, 0.7241], ["O", "1a", 0.4306, 0.0316, 0.1467], ["O", "1a", 0.4718, 0.5667, 0.1963], ["O", "1a", 0.6256, 0.4211, 0.5314], ["O", "1a", 0.6331, 0.7036, 0.9199], ["O", "1a", 0.8495, 0.3184, 0.0581], ["O", "1a", 0.8566, 0.0449, 0.6833], ["O", "1a", 0.9908, 0.1515, 0.3801]], "relaxed_in": "r²SCAN+U (U = 1.7 eV on Mn)", "starting_structure": "a calculated one from the Alexandria database"}, "ground_state": {"method": "r²SCAN+U", "program": "dft", "energy_above_hull_meV_per_atom": 67}, "notes_on_the_results": {"notes": ["By their coarse meshes of k-points, the list's energies can be several meV off.", "This is the lowest state found from 20 collinear starts. The list's distances and energies, per Mn, are from rougher runs with fewer k-points, on the structure relaxed from parallel spins. An order that turns over less often, as with two layers up and two down, or unevenly, as with one spin in four, lies closer to parallel spins, at +3.4 meV per Mn in the rougher runs, but isn't counted as the best other state. The list leaves out further states, from +4.5 up."]}}